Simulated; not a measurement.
{"formula": "YAg2SnS4", "space_group": "I-4m2", "property": "optical response and colour of a metal", "method": {"name": "r²SCAN", "program": "dft", "known_error": "In our tests on 21 metals, its reflectance near 633 nm missed the measured one by 4 percentage points in the median, but by 19 to 28 in copper, TiN and AuAl₂, and in an earlier test by 38 in VN."}, "notes": ["The spectrum is that of independent particles, without local fields or spin–orbit coupling. The free electrons' damping isn't calculated, but taken as 0.1 eV. The transitions between bands are smeared by 0.1 eV, and their lifetimes, which would smooth peaks and dips, are left out.", "A reflectance is a flat surface's at normal incidence, and the colour is that of its mirror reflection in daylight. They and ε are means over polarisations. The film is free-standing and has that mean ε, and the sunlight is AM1.5G. The sphere is far smaller than the wavelength, and a value for a range is a mean over photon energy.", "r²SCAN puts the filled d bands of Ag too high, so any transitions from them begin too low, in a true metal by some tenths of an eV.", "The lowest plasmon is taken as the first energy at which ε₁ rises through zero with an ε₂ under 2, or under 5 if that zero is sharp. The strongest peak of energy loss can lie far higher."], "values": {"unscreened_plasma_energy_of_free_electrons_eV": 3.38, "least_unscreened_plasma_energy_over_polarisations_eV": 1.63, "polarisation_of_plasmon_and_onset": "across c", "lowest_plasmon_eV": 1.34, "interband_onset_eV": 0.62, "width_of_clear_window_above_plasmon_eV": 0.0, "reflectance_percent": {"450 nm": 31, "550 nm": 24, "633 nm": 23, "650 nm": 21}, "permittivity_at_633_nm": {"ε1": 7.7, "ε2": 2.1}, "interband_ε2": {"0.5 eV": 0.43, "0.75 eV": 2.9, "1 eV": 3.7, "1.25 eV": 1.7, "1.5 eV": 1.8, "2 eV": 2.4, "3 eV": 6.2, "5 eV": 7.6}, "colour_CIELAB": {"L*": 57, "a*": 4, "b*": -8, "C*": 9}, "sunlight_absorbed_by_an_opaque_piece_percent": 68, "daylight_through_a_10_nm_film_percent": 65, "width_of_hyperbolic_range_eV": 0.71, "absorption_of_a_small_sphere_in_water_um2_per_um3": {"400 to 700 nm": 6.0, "700 to 1350 nm": 13}, "mean_interband_ε2_from_800_to_2500_nm": 2.3}, "structure": {"cell": {"a": 5.429, "c": 11.529}, "sites": [["Ag", "2a", 0, 0, 0], ["Ag", "2c", 0, 0.5, 0.25], ["Y", "2b", 0, 0, 0.5], ["Sn", "2d", 0, 0.5, 0.75], ["S", "4e", 0, 0, 0.2599], ["S", "4f", 0, 0.5, 0.5111]], "relaxed_in": "r²SCAN", "starting_structure": "a calculated one from the Alexandria database"}, "ground_state": {"method": "r²SCAN", "program": "dft", "energy_above_hull_meV_per_atom": 50, "magnetic_order": "none"}, "notes_on_the_results": {"notes": ["The free electrons' plasma energy is 3.38 eV (4.0 across c and 1.6 along c). The plasmon is given for light polarised across c, where the crystal conducts best. With the transitions between bands, the lowest plasmon lies at 1.34 eV, where that polarisation's ε₁ rises through zero and ε₂, with the free electrons' part, is 1.7. By axis, the lowest plasmons are: 1.34 eV across c and none under 8 eV (a zero at 0.46 eV is too damped) along c.", "Up to 8 eV, the mean ε₂ of the transitions between bands has local peaks of 4.1 at 0.9 eV, 3.6 at 2.2 eV, 12 at 3.7 eV and 9.8 at 6.0 eV. For light polarised across c, the ε₂ of the transitions between bands first reaches 1 at 0.62 eV. It is over 1 at the plasmon, so no clear window, in which it would stay under 1, opens there.", "At 633 nm, depending on the polarisation, it reflects 21% across c and 28% along c, a contrast of 7 points.", "Between 0.5 and 5 eV, a small sphere of it in water absorbs with its most prominent peak at 1.20 eV, where its cross-section for each volume is 35 μm² per μm³ and ε is −3.0 + 2.4i for the polarisation that absorbs most. The sphere's plasmon needs ε₁ near −3.5 and a small ε₂.", "From 0.52 eV to 1.23 eV the crystal is hyperbolic: ε₁ is negative for one polarisation and positive for another, and in both larger in size than ε₂. The loss matters least at 0.67 eV, where ε is −23 + 6.7i across c and 7.0 + 3.0i along c. Its lower end is set by the positive ε₁, and just beyond it ε is 2.4 + 2.6i along c. Its upper end is set by the negative ε₁, and just beyond it ε is −2.1 + 2.1i across c.", "The remaining notes are on the crystal's structure and ground state.", "The crystal's relaxation began in space group Imm2 with 8 atoms in the primitive cell, and ended within 0.03 Å of the higher symmetry of space group I-4m2."]}, "run_times": {"this_property": ["r²SCAN single point with independent-particle optics (8 atoms, 360 k-points, 180-point k-mesh for the optics, 98 bands, k·p interpolation between the k-points): 94 s on 4 vCPUs (Intel Xeon)."]}}